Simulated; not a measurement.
{"formula": "C16H22CdN4O8", "space_group": "P-1", "property": "Seebeck coefficient against doping and temperature", "of": {"carriers": "electrons"}, "method": {"name": "Boltzmann equation at a constant relaxation time, on r²SCAN's bands with spin–orbit coupling and without rVV10", "program": "The DFT code and BoltzTraP2 26.3.1", "known_error": "In our only tests with gaps over 1 eV in r²SCAN, on three oxides and TiCoSb, whose gaps reach 2.2 eV, it fell short of all 14 measured coefficients, typically by a third."}, "notes": ["BoltzTraP2 interpolated the bands from 272 k-points that symmetry leaves distinct, and misses further points near the edges by about 1 meV.", "Each mass is that of one parabolic band with as many electrons and the same conductivity or Seebeck coefficient.", "While one sign of carrier conducts, the coefficient depends on how the relaxation time changes with energy, and not on its length. The second set of values has scattering in proportion to the density of states, which in doped crystals missed measurements by more, nearly always falling short, and sometimes had the wrong sign.", "The highest power factor is sought among the dopings of 10¹⁷ to 10²¹ per cm³ that give the coefficient the carriers' own sign, and leave the Fermi level within 0.5 eV of the gap.", "Doping only moves the Fermi level in the static crystal's bands, which is crude at 10²¹ per cm³. Phonon drag and polarons are left out, and whether the crystal can be so doped or so heated isn't calculated.", "The remaining notes are on the crystal's structure and ground state.", "The gap in r²SCAN+rVV10 is typically 20 to 30% too narrow, by our tests."], "caution": "Some of these results are doubtful; see the notes after them.", "values": {"net_doping_per_cm3": [1e+18, 1e+19, 1e+20, 1e+21], "seebeck_coefficient_microvolt_per_K": {"300 K": [-642, -444, -248, -58], "600 K": [-693, -495, -296, -89], "900 K": [-712, -513, -314, -102]}, "seebeck_coefficient_with_scattering_by_density_of_states_microvolt_per_K": {"300 K": [-615, -418, -234, -87], "600 K": [-707, -509, -313, -113], "900 K": [-730, -532, -333, -120]}, "seebeck_coefficient_by_axis_microvolt_per_K": {"best conducting": {"300 K": [-647, -449, -253, -60], "600 K": [-696, -498, -299, -90], "900 K": [-714, -515, -316, -103]}, "second": {"300 K": [-589, -391, -191, 20], "600 K": [-627, -428, -227, -10], "900 K": [-647, -448, -248, -31]}, "third": {"300 K": [-562, -363, -165, 31], "600 K": [-610, -412, -211, 6], "900 K": [-633, -435, -234, -15]}}, "conductivity_over_relaxation_time_1e18_per_ohm_m_s": {"300 K": [0.018, 0.18, 1.8, 16], "600 K": [0.017, 0.17, 1.7, 15], "900 K": [0.016, 0.16, 1.5, 14]}, "conductivity_over_relaxation_time_by_axis_1e18_per_ohm_m_s": {"best conducting": {"300 K": [0.051, 0.51, 5.1, 48], "600 K": [0.048, 0.48, 4.8, 45], "900 K": [0.045, 0.45, 4.5, 41]}, "second": {"300 K": [0.0031, 0.031, 0.28, 0.91], "600 K": [0.0018, 0.017, 0.16, 0.73], "900 K": [0.0012, 0.012, 0.11, 0.59]}, "third": {"300 K": [0.00078, 0.0077, 0.065, 0.15], "600 K": [0.00037, 0.0036, 0.033, 0.12], "900 K": [0.00023, 0.0023, 0.021, 0.098]}}, "fermi_level_above_the_conduction_band_bottom_eV": {"300 K": [-0.13, -0.07, -0.01, 0.11], "600 K": [-0.31, -0.19, -0.07, 0.11], "900 K": [-0.5, -0.32, -0.14, 0.1]}, "conductivity_mass_in_electron_masses": {"300 K": [1.5, 1.5, 1.5, 1.7], "600 K": [1.7, 1.7, 1.7, 1.9], "900 K": [1.8, 1.8, 1.8, 2.0]}, "seebeck_mass_in_electron_masses": {"300 K": [3.2, 3.2, 3.1, 2.0], "600 K": [2.4, 2.3, 2.3, 1.6], "900 K": [1.8, 1.8, 1.8, 1.2]}, "highest_power_factor_over_relaxation_time_1e10_W_per_m_K2_s": {"300 K": 13, "600 K": 20, "900 K": 22}, "doping_at_that_power_factor_per_cm3": {"300 K": 3e+20, "600 K": 4e+20, "900 K": 4e+20}, "seebeck_coefficient_at_that_power_factor_microvolt_per_K": {"300 K": -169, "600 K": -185, "900 K": -190}, "gap_of_these_bands_eV": 2.24}, "structure": {"cell": {"a": 7.261, "b": 8.329, "c": 8.699, "alpha": 94.36, "beta": 112.37, "gamma": 103.57}, "sites": [["N", "2i", 0.0283, 0.5676, 0.4642], ["N", "2i", 0.1414, 0.0174, 0.2908], ["H", "2i", 0.0303, 0.2281, 0.7478], ["H", "2i", 0.1108, 0.5426, 0.2618], ["H", "2i", 0.137, 0.7117, 0.7034], ["H", "2i", 0.1673, 0.7162, 0.0553], ["H", "2i", 0.1777, 0.4513, 0.1347], ["H", "2i", 0.321, 0.8309, 0.9928], ["H", "2i", 0.3247, 0.2623, 0.3501], ["H", "2i", 0.304, 0.5542, 0.9094], ["H", "2i", 0.392, -0.0019, 0.7659], ["H", "2i", 0.4435, 0.4724, 0.8097], ["H", "2i", 0.4992, 0.2601, 0.6589], ["Cd", "1a", 0, 0, 0], ["C", "2i", 0.0878, 0.8769, 0.3463], ["C", "2i", 0.1121, 0.7074, 0.5708], ["C", "2i", 0.1751, 0.8633, 0.5163], ["C", "2i", 0.2858, 0.1515, 0.4025], ["C", "2i", 0.3225, 0.0042, 0.6326], ["C", "2i", 0.3797, 0.15, 0.574], ["C", "2i", 0.3958, 0.2807, 0.0433], ["C", "2i", 0.4575, 0.545, 0.926], ["O", "2i", 0.177, 0.8012, 0.9845], ["O", "2i", 0.1887, 0.5617, 0.1922], ["O", "2i", 0.2184, 0.2732, 0.0431], ["O", "2i", 0.4488, 0.1528, 0.017]], "relaxed_in": "r²SCAN+rVV10", "starting_structure": "a measured one from the Crystallography Open Database"}, "ground_state": {"method": "r²SCAN+rVV10", "program": "dft", "energy_above_hull_meV_per_atom": 173, "magnetic_order": "none"}, "notes_on_the_results": {"notes": ["The bands have a gap of 2.24 eV, against a gap of 2.25 eV without spin–orbit coupling.", "Within 0.3 eV of their bottom, the conduction bands have minima at the zone-boundary point k = (0, 0.5, 0) (one valley). Here k is in the reciprocal axes of the conventional cell. Valleys with a barrier of under 15 meV between them count as one.", "The values without an axis are for grains of all orientations side by side. In so low a symmetry the axes are the conductivity's principal ones, which are found anew at each doping and temperature. It can conduct under 5% as well along the second and along the third as it does at best, so the coefficient there is of little use.", "The remaining notes are on the crystal's structure and ground state.", "Its volume ends 5% smaller than in the measured structure from which it began. The calculation leaves out thermal and zero-point expansion."]}, "run_times": {"this_property": ["r²SCAN single point, 2 runs (51 atoms): 9 s (24 k-points) and 23 s (96 k-points) on 16 vCPUs (AMD EPYC).", "r²SCAN single point with band energies, 2 runs (51 atoms, 24 k-points): 13 s (bands at 29 k-points) and 27 s (bands at 116 k-points) on 16 vCPUs (AMD EPYC).", "r²SCAN+SOC single point with band energies, 4 runs (51 atoms, 24 k-points): from 15 s (bands at 20 k-points) to 2.0 min (bands at 121 k-points) on 16 vCPUs, summing to 5.0 min.", "BoltzTraP2, band interpolation and Boltzmann transport (51 atoms, 10 bands, 272 irreducible k-points): 4 s on 4 vCPUs (AMD EPYC).", "BoltzTraP2, band interpolation and search for valleys (51 atoms, 10 bands, 272 irreducible k-points): 2 s on 4 vCPUs (AMD EPYC).", "Together these used 99 vCPU-minutes."]}}